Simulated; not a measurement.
{"material": "amorphous SiO₂/largely crystalline HfO₂ with an oxide layer of 75% Sn and 25% Ce", "family": "dipole layers between amorphous silica and largely crystalline hafnia", "design": {"dopant": "Sn", "codopant": "Ce", "share": 25}, "added_cations_1e14_per_cm2": {"Ce": 1.81, "Sn": 5.44}, "method": "Learned potentials made this structure. NEP89 quenched the two films, and PET-MAD relaxed them, and then, with every mass set to 25 u, melted the middle of the stack at 5000 K, held it at 3200 K for 4.5 ps, cooled it to 1400 K in 9 ps and then to 100 K, and relaxed it. r²SCAN at 500 eV (PAW, Γ point, dipole correction) then relaxed it for up to 12 steps, towards 0.12 eV/Å. Atoms tagged 0 stayed where the potentials put them, and those tagged 2 moved as one body. The undoped stacks' and crystalline oxides' values were calculated beforehand in the DFT code, with the same PAW files. A threshold shift is the vacuum step of a blank, which is the same stack with a layer of HfO₂, less this stack's.", "check_against_measurements": "This method missed its check: for six elements, differences between mean shifts were 0.32 V off, where 0.25 was allowed and predicting no change gives 0.44. That supports a large change's direction, and not its size. The other quantities are unchecked. No measured shift was compared for Ce. No measured shift was compared for Sn.", "limits": "There is no silicon channel, gate metal or fixed charge, and the layer was put at the interface by hand. The potentials have no explicit long-range electrostatics. PET-MAD's energies favour large dipoles more than r²SCAN's do, so it probably exaggerates differences between layers. The slab's free faces can set its gap. The melt's height is fixed by an assumed volume for each oxide, which the added thickness mostly repeats.", "note": "This is one small glass. Its step scatters from glass to glass by 0.6 to 1.2 V, depending on the layer, so only the mean of many is a prediction. A state's shares are as the DFT code divides it among the atoms, and another division would give other shares.", "zero_of_the_shifts": "The blank only adds HfO₂ to HfO₂, which should shift nothing, yet its vacuum step lies 0.26 ± 0.05 V from that of the stack with no layer, for an unknown cause. So the zero of these shifts is unsure by about that much, and those from the blank were mostly more negative than the measured ones. This layer's mean shift is negative from the blank and positive from the stack with no layer, so the calculation doesn't show which way it moves a threshold.", "threshold_shift_of_all_cells_V": {"mean": -0.17, "standard_error": 0.061, "cells": 120, "mean_from_the_stack_with_no_layer": 0.108}, "r2SCAN": {"vacuum_step_hafnia_less_silica_eV": -0.745, "slab_gap_eV": 0.923, "highest_filled_state_shares": {"O": 0.94, "Si": 0.0, "Hf": 0.05, "Sn": 0.0, "Ce": 0.0}, "lowest_empty_state_shares": {"O": 0.04, "Si": 0.0, "Hf": 0.0, "Sn": 0.0, "Ce": 0.95}, "threshold_shift_V": -0.531, "largest_force_left_eV_per_angstrom": 0.101, "dopants": {"Ce": {"effective_coordination_number": 4.5, "oxygen_bond_angstrom": 2.204, "share_of_its_oxygens_on_Si": 0.55, "share_of_its_oxygens_on_Hf": 0.27}, "Sn": {"effective_coordination_number": 5.08, "oxygen_bond_angstrom": 2.031, "share_of_its_oxygens_on_Si": 0.37, "share_of_its_oxygens_on_Hf": 0.59}}, "Si_O_Si_bridges": 41, "oxygens_on_one_Si": 14, "O_O_bonds": 0}, "structure_from_the_learned_potentials": {"cell_angstrom": [10.5, 10.5, 30.0], "elements": "O O O O O O Si O Si Si Si O O O O O Si Si Si O O O O O O Si Si Si O O O Si O O O O Si O O O O Si O O O O Si Si O O Si Si O O Si O O O O O Si Si Si Si O O O Si O O O Si O O Hf O O Hf Hf Hf O O O Hf O O O O Hf O O O Hf O O Hf O O O O Hf O Hf O O Hf O O O O O O Hf Hf Hf O Hf Hf O O O Hf Hf O Hf O O O Hf O Hf O O O O O O O O Hf Hf O O Hf Sn O Sn Ce O O O O Ce O O Sn O O O O O Sn O O Sn O O Sn", "tags": "010001100100101110101101100111011110100001101111011100001100000110101010222211121121122122122121222111221222211122111111122211121211212121222211111111111111111111111111", "positions_angstrom": [[2.609, 7.785, 8.536], [7.76, 4.853, 11.771], [5.663, 5.964, 8.753], [4.306, 8.141, 6.588], [8.296, 1.01, 6.424], [7.513, 7.463, 12.679], [6.938, 0.04, 14.654], [8.242, 5.737, 7.748], [5.286, 4.387, 8.686], [0.554, 5.919, 11.422], [10.488, 8.053, 6.702], [6.395, 3.799, 7.677], [8.768, 2.903, 15.92], [2.153, 3.563, 5.968], [5.133, 3.732, 10.144], [1.056, 9.712, 9.886], [7.857, 3.538, 12.724], [8.825, 5.439, 6.261], [1.266, 8.156, 9.376], [3.838, 4.085, 8.025], [4.468, 1.009, 10.384], [4.022, 5.467, 11.643], [0.274, 1.742, 6.257], [7.732, 2.259, 11.697], [3.17, 8.159, 12.521], [6.728, 1.001, 6.754], [0.624, 3.317, 6.502], [2.274, 9.402, 12.985], [7.732, 6.871, 10.051], [9.361, 0.223, 11.058], [6.477, 1.127, 8.382], [5.653, 0.308, 9.531], [0.239, 1.458, 14.686], [6.786, 10.446, 10.654], [3.58, 2.834, 12.108], [6.797, 8.0, 7.772], [0.946, 3.521, 9.662], [1.538, 8.068, 6.184], [9.853, 0.628, 8.452], [2.889, 5.972, 6.512], [6.051, 10.086, 6.33], [10.004, 2.915, 14.877], [0.686, 1.972, 10.145], [4.785, 4.361, 5.608], [5.581, 9.747, 18.913], [2.451, 3.906, 10.083], [3.964, 1.232, 11.911], [0.018, 0.495, 9.916], [9.567, 6.902, 5.964], [0.097, 4.633, 10.513], [7.878, 0.666, 11.62], [8.042, 6.416, 11.573], [9.976, 4.324, 5.932], [4.895, 9.647, 8.652], [7.15, 6.618, 8.565], [6.222, 2.207, 5.771], [0.649, 3.969, 15.447], [1.271, 7.088, 10.567], [7.487, 4.775, 5.498], [0.604, 3.731, 8.056], [3.409, 4.463, 6.49], [5.507, 8.925, 7.334], [6.265, 3.812, 6.057], [3.769, 4.031, 11.005], [5.099, 1.164, 13.058], [0.049, 7.833, 8.353], [2.704, 0.265, 12.195], [2.859, 7.511, 6.952], [9.658, 6.642, 11.89], [9.984, 9.557, 6.352], [7.768, 0.062, 13.174], [9.77, 0.587, 6.845], [8.92, 3.608, 22.487], [1.927, 8.859, 22.494], [7.17, 10.273, 22.973], [3.67, 1.213, 24.502], [0.152, 4.76, 20.871], [3.921, 0.535, 18.812], [0.255, 0.704, 18.773], [5.422, 2.36, 24.075], [7.393, 7.468, 20.261], [8.298, 2.289, 18.482], [3.676, 8.904, 24.453], [7.132, 0.806, 19.355], [3.1, 2.107, 15.223], [1.923, 6.137, 22.685], [7.173, 6.464, 24.497], [0.105, 7.51, 20.713], [7.172, 5.023, 22.971], [1.923, 3.609, 22.49], [7.273, 4.734, 20.773], [5.425, 3.606, 22.489], [3.671, 10.272, 22.976], [3.631, 5.38, 17.357], [8.922, 8.857, 22.491], [3.405, 6.073, 19.263], [0.173, 6.463, 24.499], [5.42, 0.886, 22.687], [7.172, 1.214, 24.497], [7.449, 1.986, 20.835], [7.071, 2.842, 16.897], [6.621, 3.638, 13.747], [8.921, 2.36, 24.072], [3.673, 3.655, 24.447], [0.148, 2.296, 20.011], [1.924, 7.608, 24.077], [1.922, 0.887, 22.686], [0.171, 1.215, 24.5], [3.674, 6.462, 24.498], [1.955, 10.212, 19.002], [6.744, 4.914, 17.362], [3.381, 4.815, 20.778], [0.172, 10.274, 22.975], [3.672, 5.023, 22.971], [8.982, 8.73, 20.361], [1.82, 7.303, 18.862], [1.884, 3.428, 20.391], [0.133, 6.084, 19.279], [3.596, 7.609, 20.642], [0.327, 10.074, 16.9], [9.34, 7.596, 18.419], [5.423, 7.609, 24.073], [1.922, 2.36, 24.075], [0.171, 8.905, 24.45], [5.482, 8.45, 20.42], [1.321, 1.854, 17.377], [8.842, 10.127, 18.68], [8.922, 0.884, 22.685], [1.91, 8.75, 20.398], [5.42, 8.857, 22.488], [4.338, 8.799, 15.71], [5.331, 6.683, 19.173], [5.423, 6.135, 22.682], [7.223, 9.858, 20.875], [7.17, 8.906, 24.447], [5.657, 7.456, 16.458], [7.172, 3.657, 24.449], [3.518, 10.268, 16.92], [0.169, 3.656, 24.446], [0.172, 5.024, 22.972], [8.923, 7.609, 24.076], [8.923, 6.136, 22.685], [0.108, 10.085, 20.712], [8.788, 3.377, 20.357], [3.2, 6.279, 13.234], [1.4, 5.601, 12.748], [4.914, 2.733, 14.321], [9.26, 8.507, 13.502], [2.587, 9.688, 14.596], [1.612, 4.686, 18.757], [5.68, 9.551, 14.559], [8.109, 9.788, 15.53], [2.344, 3.687, 16.629], [3.76, 10.105, 20.748], [9.698, 7.673, 15.333], [7.152, 5.822, 19.112], [3.532, 7.099, 15.03], [5.198, 3.507, 16.168], [9.314, 3.425, 13.461], [4.06, 4.741, 14.401], [5.712, 1.699, 18.237], [9.285, 8.852, 16.87], [0.675, 9.144, 12.909], [3.114, 2.267, 19.396], [5.114, 5.598, 16.062], [6.498, 1.423, 15.368], [8.998, 4.964, 18.878], [1.741, 0.611, 15.764]]}, "structure_after_r2SCAN": {"cell_angstrom": [10.5, 10.5, 30.0], "elements": "O O O O O O Si O Si Si Si O O O O O Si Si Si O O O O O O Si Si Si O O O Si O O O O Si O O O O Si O O O O Si Si O O Si Si O O Si O O O O O Si Si Si Si O O O Si O O O Si O O Hf O O Hf Hf Hf O O O Hf O O O O Hf O O O Hf O O Hf O O O O Hf O Hf O O Hf O O O O O O Hf Hf Hf O Hf Hf O O O Hf Hf O Hf O O O Hf O Hf O O O O O O O O Hf Hf O O Hf Sn O Sn Ce O O O O Ce O O Sn O O O O O Sn O O Sn O O Sn", "tags": "010001100100101110101101100111011110100001101111011100001100000110101010222211121121122122122121222111221222211122111111122211121211212121222211111111111111111111111111", "positions_angstrom": [[2.609, 7.785, 8.536], [7.752, 4.769, 11.649], [5.663, 5.964, 8.753], [4.306, 8.141, 6.588], [8.296, 1.01, 6.424], [7.498, 7.33, 12.696], [6.938, -0.131, 14.578], [8.242, 5.737, 7.748], [5.286, 4.387, 8.686], [0.532, 5.873, 11.381], [10.488, 8.053, 6.702], [6.395, 3.799, 7.677], [8.788, 2.756, 15.768], [2.153, 3.563, 5.968], [5.134, 3.735, 10.144], [1.062, 9.692, 9.874], [7.835, 3.457, 12.61], [8.825, 5.439, 6.261], [1.266, 8.137, 9.373], [3.838, 4.085, 8.025], [4.487, 1.044, 10.327], [3.999, 5.436, 11.658], [0.274, 1.742, 6.257], [7.674, 2.16, 11.624], [3.191, 8.113, 12.437], [6.728, 1.001, 6.754], [0.624, 3.317, 6.502], [2.272, 9.358, 12.86], [7.729, 6.884, 10.046], [9.361, 0.171, 11.025], [6.477, 1.127, 8.382], [5.662, 0.295, 9.514], [0.296, 1.407, 14.53], [6.775, 10.351, 10.62], [3.598, 2.797, 12.105], [6.797, 8.0, 7.772], [0.945, 3.485, 9.652], [1.538, 8.068, 6.184], [9.853, 0.628, 8.452], [2.889, 5.972, 6.512], [6.051, 10.086, 6.33], [10.005, 2.823, 14.72], [0.693, 1.942, 10.142], [4.785, 4.361, 5.608], [5.708, 9.543, 18.769], [2.45, 3.863, 10.084], [3.946, 1.187, 11.843], [0.026, 0.469, 9.904], [9.567, 6.902, 5.964], [0.079, 4.59, 10.484], [7.87, 0.572, 11.575], [8.02, 6.341, 11.537], [9.976, 4.324, 5.932], [4.895, 9.647, 8.652], [7.15, 6.618, 8.565], [6.222, 2.207, 5.771], [0.602, 3.923, 15.297], [1.256, 7.045, 10.542], [7.487, 4.775, 5.498], [0.604, 3.731, 8.056], [3.409, 4.463, 6.49], [5.507, 8.925, 7.334], [6.265, 3.812, 6.057], [3.767, 4.008, 11.003], [5.074, 1.058, 12.986], [0.049, 7.833, 8.353], [2.675, 0.218, 12.04], [2.859, 7.511, 6.952], [9.631, 6.582, 11.845], [9.984, 9.557, 6.352], [7.787, -0.062, 13.108], [9.77, 0.587, 6.845], [9.065, 3.38, 22.355], [2.072, 8.631, 22.362], [7.316, 10.045, 22.841], [3.816, 0.985, 24.37], [0.296, 4.567, 20.735], [4.04, 0.321, 18.681], [0.414, 0.52, 18.672], [5.567, 2.132, 23.943], [7.536, 7.261, 20.145], [8.394, 2.101, 18.347], [3.821, 8.676, 24.321], [7.246, 0.62, 19.239], [3.109, 2.086, 15.078], [2.069, 5.909, 22.553], [7.318, 6.236, 24.365], [0.244, 7.308, 20.591], [7.317, 4.795, 22.839], [2.068, 3.381, 22.358], [7.407, 4.514, 20.634], [5.57, 3.378, 22.356], [3.817, 10.044, 22.844], [3.762, 5.202, 17.242], [9.067, 8.629, 22.359], [3.566, 5.868, 19.156], [0.319, 6.235, 24.367], [5.566, 0.658, 22.555], [7.318, 0.986, 24.365], [7.606, 1.772, 20.72], [7.13, 2.638, 16.799], [6.599, 3.58, 13.633], [9.066, 2.132, 23.94], [3.819, 3.427, 24.315], [0.27, 2.108, 19.887], [2.07, 7.38, 23.945], [2.068, 0.659, 22.554], [0.317, 0.987, 24.368], [3.819, 6.234, 24.366], [2.081, 9.967, 18.842], [6.87, 4.736, 17.248], [3.529, 4.591, 20.635], [0.318, 10.046, 22.843], [3.818, 4.795, 22.839], [9.122, 8.539, 20.247], [1.971, 7.088, 18.746], [2.016, 3.226, 20.272], [0.273, 5.897, 19.169], [3.751, 7.382, 20.52], [0.384, 10.001, 16.741], [9.472, 7.432, 18.299], [5.568, 7.381, 23.941], [2.068, 2.132, 23.943], [0.317, 8.677, 24.318], [5.624, 8.252, 20.289], [1.452, 1.76, 17.281], [8.976, 9.957, 18.563], [9.067, 0.656, 22.553], [2.062, 8.529, 20.271], [5.566, 8.629, 22.356], [4.272, 8.65, 15.542], [5.492, 6.5, 19.005], [5.568, 5.907, 22.55], [7.356, 9.65, 20.736], [7.315, 8.678, 24.315], [5.629, 7.272, 16.155], [7.318, 3.429, 24.317], [3.597, 10.147, 16.761], [0.315, 3.428, 24.314], [0.317, 4.796, 22.84], [9.068, 7.381, 23.944], [9.068, 5.908, 22.553], [0.25, 9.883, 20.572], [8.921, 3.164, 20.226], [3.137, 6.246, 13.223], [1.36, 5.541, 12.709], [4.919, 2.644, 14.209], [9.27, 8.398, 13.449], [2.612, 9.708, 14.438], [1.742, 4.479, 18.607], [5.678, 9.399, 14.429], [8.114, 9.608, 15.454], [2.326, 3.701, 16.43], [3.898, 9.857, 20.6], [9.78, 7.57, 15.257], [7.311, 5.629, 19.004], [3.161, 7.107, 14.995], [5.286, 3.326, 16.058], [9.3, 3.345, 13.319], [4.073, 4.715, 14.387], [5.808, 1.514, 18.129], [9.368, 8.742, 16.789], [0.68, 9.056, 12.8], [3.224, 1.98, 19.403], [5.286, 5.37, 15.999], [6.536, 1.272, 15.255], [9.141, 4.778, 18.739], [1.786, 0.577, 15.636]]}, "run_times": ["melt and quench of 2 cells with the learned potential PET-MAD, 64 runs (168 atoms): 2,030 to 7,468 s each on 4 vCPUs (AMD EPYC, Intel Xeon).", "r²SCAN relaxation, 128 runs (168 atoms): 374 to 7,427 s each on 16 vCPUs (AMD EPYC, Intel Xeon).", "HSE06 single point, 3 runs (168 atoms): 549 to 1,929 s each on 16 vCPUs (AMD EPYC, Intel Xeon)."]}